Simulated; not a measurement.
{"formula": "HgSn2Br6", "space_group": "C2/m", "property": "electric field gradients and quadrupole couplings", "method": {"name": "r²SCAN+rVV10", "program": "dft", "known_error": "These runs use's own PAW data, which differ from the ground state's."}, "notes": ["The gradients are for atoms at rest. Vzz is the tensor's principal value of largest size. A coupling is the size of eQVzz/h, for the isotope's tabulated quadrupole moment Q (Stone, IAEA, INDC(NDS)-0833, 2021). A site's number counts its element's sites in the structure's order.", "Spin–orbit coupling is left out, which can move the gradients at and beside Hg and Sn. In our tests it moved some heavy elements' by next to nothing, and Bi's in Bi₂Se₃ by over half.", "We haven't compared a gradient at Hg with measurement, so the known error doesn't cover it.", "The remaining notes are on the crystal's structure and ground state.", "The gap of a halide in r²SCAN+rVV10 is typically 25 to 35% too narrow, by our tests."], "caution": "The crystal's structure or ground state is in some doubt; see the notes after the results.", "values": {"sites": {"Hg": {"Vzz_1e21_V_per_m2": -17.5, "asymmetry": 0.24, "Vzz_axis": "towards a neighbouring Br", "isotope": "201Hg", "quadrupole_coupling_size_MHz": 164, "highest_NQR_line_MHz": 82.7}, "Sn": {"Vzz_1e21_V_per_m2": -7.73, "asymmetry": 0.51}, "Br1": {"Vzz_1e21_V_per_m2": 22.2, "asymmetry": 0.15, "isotope": "79Br", "quadrupole_coupling_size_MHz": 166, "highest_NQR_line_MHz": 83.2}, "Br2": {"Vzz_1e21_V_per_m2": -20.5, "asymmetry": 0.31, "isotope": "79Br", "quadrupole_coupling_size_MHz": 153, "highest_NQR_line_MHz": 77.7}, "Br3": {"Vzz_1e21_V_per_m2": 12.7, "asymmetry": 0.7, "isotope": "79Br", "quadrupole_coupling_size_MHz": 94.9, "highest_NQR_line_MHz": 51.2}}}, "structure": {"cell": {"a": 14.71, "b": 4.245, "c": 8.816, "beta": 87.23}, "sites": [["Hg", "2a", 0, 0, 0], ["Sn", "4i", 0.3794, 0, 0.6316], ["Br", "4i", -0.0352, 0, 0.3009], ["Br", "4i", 0.2471, 0, 0.324], ["Br", "4i", 0.369, 0, 0.9476]], "relaxed_in": "r²SCAN+rVV10", "starting_structure": "a calculated one from the Alexandria database"}, "ground_state": {"method": "r²SCAN+rVV10", "program": "dft", "energy_above_hull_meV_per_atom": 15, "magnetic_order": "none"}, "notes_on_the_results": {"notes": ["The remaining notes are on the crystal's structure and ground state.", "The crystal's relaxation moved far from the starting structure."]}, "run_times": {"this_property": ["r²SCAN+rVV10 single point with electric field gradients (9 atoms, 144 k-points): 19 s on 4 vCPUs (Intel Xeon)."]}}